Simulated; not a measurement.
{"material": "Ag₃Sb on Si(110)", "family": "metallic compounds on silicon and germanium", "design": {"semiconductor": "Si", "face": "(110)", "contact": "Ag3Sb"}, "name": "Ag₃Sb on Si(110)", "semiconductor": "Si", "semiconductor_face": "(110)", "contact": "Ag3Sb", "contact_structure": "relaxed from COD 1510041", "contact_space_group": "Pmmn", "spin": "none, so any magnetic order is left out", "terminating_element": null, "segregated_element": null, "method": "Periodic cells of alternating semiconductor and contact, each with two interfaces and its own orientation of the contact, which takes the strain. The learned potential PET-MAD chose each cell's endings and arrangement. Our DFT code then relaxed all but the semiconductor's middle in r²SCAN (PAW, 480 eV). A barrier joins r²SCAN's Fermi level to the bulk's HSE06 band edges through the electrostatic potential in that middle, with spin–orbit coupling in the valence edge. It and the interface energy are means of the cell's two interfaces. The interface energy is against the bulk semiconductor and the strained contact, whose strain energy is the learned potential's, at the chemical potentials given, which are in the middle of any range that is left free, and against the pure element for any added atoms. That with no reservoir has each cell at the potentials that favour it least, of those that the two crystals allow. A relaxation has settled once its forces are under 0.12 eV/Å and the next step promises under 0.03 eV, or once they are under 0.35 eV/Å and two steps have gained under 0.03 eV.", "check_against_measurements": {"summary": "This method failed its comparison with measurements on such contacts. Against published barriers of 12 compound contacts on Si and Ge, half of them sputtered nitrides and most with one reading, it was 0.30 eV off (root mean square). The difference between two contacts was 0.36 eV off, which is worse than the 0.26 eV of predicting none, and had the right sign in only 7 of 18 pairs that differ by 0.2 eV or more. Three of the nitrides, including the worst miss, had an amorphous layer at the interface, which the calculation lacks, but it fails without them too. SiGe and interface energies are unchecked. So these values are this method's, and aren't known to be a real contact's.", "properties": {}}, "notes": ["every interface is clean and at 0 K; the search lets the outer 3 to 4 Å of each crystal mix, which for a reactive metal can take up most or all of the contact, as that may be only 11 Å thick", "the search is short and can miss the lowest arrangement, and the barriers have no image lowering or band bending", "the k-mesh is shifted to leave out the zone's centre, so states at a band's very edge aren't sampled; a negative barrier means that the Fermi level lies in the band, and its size is rough", "VASP supplied the band edges' small steps from the k-mesh to the true extrema, and the spin–orbit shift"], "electron_barrier_eV": 0.72, "hole_barrier_eV": 0.4, "hse06_band_gap_eV": 1.12, "interface_energy_J_per_m2": 0.74, "interface_energy_with_no_reservoir_J_per_m2": 0.74, "values_are": "means over the cells", "cells_without_a_result": 0, "barrier_standard_error_eV": 0.08, "barrier_standard_error_is": "from the 0.14 eV by which such a contact's cells usually scatter", "chemical_potentials_against_the_elements_eV": {"Si": 0.0, "Ag": 0.04, "Sb": 0.04}, "cells": [{"contact_face": "(100)", "contact_strains_percent": [2.4, -3.8], "area_angstrom2": 62.8, "formula": "Ag39Sb13Si78", "electron_barrier_eV": 0.73, "hole_barrier_eV": 0.39, "interface_energy_J_per_m2": 0.69, "k_mesh": [6, 2, 1], "largest_force_eV_per_angstrom": 0.036, "relaxation_settled": true, "thickest_mixed_layer_angstrom": 0.0, "contact_atoms": 52, "contact_atoms_over_3.6_angstrom_from_the_semiconductors": 40, "structure_from_the_learned_potential": {"lattice_angstrom": [[0.0, 5.44, 0.0], [-11.539, 0.0, 0.0], [0.932, -0.58, 41.871]], "species": ["Ag", "Ag", "Sb", "Sb", "Ag", "Ag", "Ag", "Ag", "Ag", "Ag", "Ag", "Ag", "Sb", "Ag", "Ag", "Ag", "Si", "Si", "Si", "Si", "Si", "Si", "Si", "Si", "Si", "Si", "Si", "Si", "Si", "Si", "Si", "Si", "Si", "Si", "Si", "Si", "Si", "Si", "Si", "Si", "Si", "Si", "Si", "Si", "Si", "Si", "Si", "Si", "Si", "Si", "Si", "Si", "Si", "Si", "Si", "Si", "Si", "Si", "Si", "Si", "Si", "Si", "Si", "Si", "Si", "Si", "Si", "Si", "Si", "Si", "Si", "Si", "Si", "Si", "Si", "Si", "Si", "Si", "Si", "Si", "Si", "Si", "Si", "Si", "Si", "Si", "Si", "Si", "Si", "Si", "Si", "Si", "Si", "Si", "Sb", "Sb", "Ag", "Ag", "Sb", "Sb", "Ag", "Ag", "Ag", "Ag", "Ag", "Ag", "Ag", "Ag", "Ag", "Ag", "Sb", "Sb", "Ag", "Ag", "Ag", "Ag", "Ag", "Ag", "Ag", "Ag", "Sb", "Sb", "Ag", "Ag", "Ag", "Ag", "Sb", "Sb", "Ag", "Ag"], "cartesian_positions_angstrom": [[-7.234, 1.112, -16.312], [-4.285, 1.114, -16.315], [-2.81, 3.924, -16.213], [-8.716, 3.92, -16.207], [-10.128, 1.094, -16.154], [-5.762, 3.932, -16.191], [-1.39, 1.091, -16.151], [0.005, 3.823, -16.027], [-7.281, 4.972, -13.865], [-4.247, 4.974, -13.866], [-8.727, 2.074, -13.84], [-2.794, 2.08, -13.844], [-5.762, 1.945, -13.862], [-10.122, 4.933, -13.605], [-1.409, 4.937, -13.6], [0.009, 2.034, -13.534], [-9.636, 2.708, -11.548], [-11.529, 4.13, -11.542], [-1.882, 2.705, -11.548], [-3.779, 4.116, -11.564], [-7.737, 4.116, -11.562], [-5.758, 2.846, -11.423], [-3.813, 0.018, -9.639], [-7.71, 0.019, -9.639], [-9.627, 1.366, -9.622], [-1.895, 1.366, -9.622], [-5.76, 1.335, -9.633], [-11.532, 5.447, -9.601], [-5.764, 2.718, -7.712], [-7.686, 4.089, -7.712], [-3.84, 4.088, -7.712], [-1.917, 2.726, -7.696], [-9.609, 2.725, -7.696], [-11.532, 4.08, -7.686], [-1.922, 1.363, -5.773], [-9.61, 1.362, -5.773], [-5.765, 1.364, -5.778], [0.003, 0.003, -5.768], [-7.688, -0.002, -5.777], [-3.845, -0.002, -5.777], [0.0, 4.08, -3.846], [-7.693, 4.08, -3.846], [-3.846, 4.08, -3.846], [-9.616, 2.72, -3.846], [-5.77, 2.72, -3.846], [-1.923, 2.72, -3.846], [-9.616, 1.36, -1.923], [-5.77, 1.36, -1.923], [-1.923, 1.36, -1.923], [-7.693, 0.0, -1.923], [-3.846, 0.0, -1.923], [0.0, 0.0, -1.923], [-7.693, 4.08, 0.0], [-3.846, 4.08, 0.0], [0.0, 4.08, 0.0], [-5.77, 2.72, 0.0], [-1.923, 2.72, 0.0], [-9.616, 2.72, 0.0], [-5.77, 1.36, 1.923], [-1.923, 1.36, 1.923], [-9.616, 1.36, 1.923], [-3.846, 0.0, 1.923], [0.0, 0.0, 1.923], [-7.693, 0.0, 1.923], [-3.846, 4.08, 3.846], [0.0, 4.08, 3.846], [-7.693, 4.08, 3.846], [-1.923, 2.72, 3.846], [-9.616, 2.72, 3.846], [-5.77, 2.72, 3.846], [-1.926, 1.355, 5.78], [-9.622, 1.362, 5.77], [-5.77, 1.361, 5.77], [-0.002, -0.007, 5.773], [-7.697, 0.001, 5.78], [-3.852, -0.006, 5.772], [-3.843, 4.078, 7.701], [-0.016, 4.076, 7.701], [-7.7, 4.069, 7.701], [-9.614, 2.709, 7.703], [-5.786, 2.709, 7.703], [-1.931, 2.716, 7.706], [-3.832, 0.048, 9.595], [-0.036, 0.045, 9.596], [-5.803, 1.294, 9.594], [-9.605, 1.292, 9.594], [-7.704, 5.291, 9.722], [-1.932, 1.491, 9.726], [-5.679, 2.584, 11.541], [-9.732, 2.58, 11.543], [-11.452, 4.198, 11.546], [-3.958, 4.202, 11.546], [-7.706, 3.82, 11.677], [-1.936, 2.952, 11.692], [-10.587, 0.673, 13.261], [-4.834, 0.675, 13.258], [-7.716, 5.315, 13.584], [-1.934, 1.413, 13.58], [-1.943, 3.493, 15.706], [-7.714, 3.261, 15.738], [-0.481, 0.578, 15.852], [-3.401, 0.583, 15.842], [-9.165, 0.587, 15.882], [-6.26, 0.583, 15.876], [-10.595, 3.356, 15.89], [-4.83, 3.351, 15.87], [-3.362, 4.277, 18.25], [-9.134, 4.254, 18.264], [-0.527, 4.28, 18.272], [-6.304, 4.252, 18.247], [-4.829, 1.432, 18.308], [-10.601, 1.432, 18.324], [-1.943, 1.56, 18.223], [-7.716, 1.511, 18.284], [-3.38, 0.531, 20.718], [-9.16, 0.509, 20.749], [-0.498, 0.518, 20.744], [-6.273, 0.517, 20.728], [-4.829, 3.38, 20.692], [-10.6, 3.358, 20.747], [-1.944, 3.323, 20.749], [-7.717, 3.323, 20.763], [-3.389, 4.247, 23.167], [-9.165, 4.244, 23.228], [-0.504, 4.248, 23.219], [-6.276, 4.245, 23.178], [-4.831, 1.48, 23.205], [-10.602, 1.428, 23.251], [-1.933, 1.436, 23.168], [-7.73, 1.433, 23.172]]}, "structure_relaxed_in_r2scan": {"lattice_angstrom": [[0.0, 5.44, 0.0], [-11.539, 0.0, 0.0], [0.933, -0.624, 41.84]], "species": ["Ag", "Ag", "Sb", "Sb", "Ag", "Ag", "Ag", "Ag", "Ag", "Ag", "Ag", "Ag", "Sb", "Ag", "Ag", "Ag", "Si", "Si", "Si", "Si", "Si", "Si", "Si", "Si", "Si", "Si", "Si", "Si", "Si", "Si", "Si", "Si", "Si", "Si", "Si", "Si", "Si", "Si", "Si", "Si", "Si", "Si", "Si", "Si", "Si", "Si", "Si", "Si", "Si", "Si", "Si", "Si", "Si", "Si", "Si", "Si", "Si", "Si", "Si", "Si", "Si", "Si", "Si", "Si", "Si", "Si", "Si", "Si", "Si", "Si", "Si", "Si", "Si", "Si", "Si", "Si", "Si", "Si", "Si", "Si", "Si", "Si", "Si", "Si", "Si", "Si", "Si", "Si", "Si", "Si", "Si", "Si", "Si", "Si", "Sb", "Sb", "Ag", "Ag", "Sb", "Sb", "Ag", "Ag", "Ag", "Ag", "Ag", "Ag", "Ag", "Ag", "Ag", "Ag", "Sb", "Sb", "Ag", "Ag", "Ag", "Ag", "Ag", "Ag", "Ag", "Ag", "Sb", "Sb", "Ag", "Ag", "Ag", "Ag", "Sb", "Sb", "Ag", "Ag"], "cartesian_positions_angstrom": [[-7.237, 1.101, -16.29], [-4.288, 1.105, -16.291], [-2.809, 3.958, -16.201], [-8.718, 3.95, -16.196], [-10.141, 1.102, -16.125], [-5.763, 3.944, -16.139], [-1.381, 1.102, -16.122], [0.005, 3.831, -15.982], [-7.3, 5.02, -13.837], [-4.226, 5.021, -13.838], [-8.745, 2.13, -13.836], [-2.782, 2.135, -13.838], [-5.764, 1.947, -13.858], [-10.131, 4.97, -13.603], [-1.398, 4.973, -13.601], [0.007, 2.043, -13.543], [-9.641, 2.702, -11.52], [-11.533, 4.109, -11.545], [-1.888, 2.707, -11.521], [-3.787, 4.095, -11.567], [-7.743, 4.093, -11.567], [-5.764, 2.836, -11.409], [-3.818, -0.002, -9.637], [-7.712, -0.003, -9.637], [-9.627, 1.338, -9.617], [-1.903, 1.338, -9.619], [-5.766, 1.318, -9.629], [-11.535, 5.429, -9.6], [-5.766, 2.71, -7.716], [-7.691, 4.074, -7.713], [-3.842, 4.074, -7.713], [-1.92, 2.715, -7.703], [-9.613, 2.714, -7.702], [-11.536, 4.066, -7.688], [-1.925, 1.356, -5.774], [-9.61, 1.356, -5.774], [-5.767, 1.36, -5.778], [0.002, 0.0, -5.772], [-7.688, -0.007, -5.78], [-3.847, -0.007, -5.78], [0.0, 4.08, -3.846], [-7.693, 4.08, -3.846], [-3.846, 4.08, -3.846], [-9.616, 2.72, -3.846], [-5.77, 2.72, -3.846], [-1.923, 2.72, -3.846], [-9.616, 1.36, -1.923], [-5.77, 1.36, -1.923], [-1.923, 1.36, -1.923], [-7.693, 0.0, -1.923], [-3.846, 0.0, -1.923], [0.0, 0.0, -1.923], [-7.693, 4.08, 0.0], [-3.846, 4.08, 0.0], [0.0, 4.08, 0.0], [-5.77, 2.72, 0.0], [-1.923, 2.72, 0.0], [-9.616, 2.72, 0.0], [-5.77, 1.36, 1.923], [-1.923, 1.36, 1.923], [-9.616, 1.36, 1.923], [-3.846, 0.0, 1.923], [0.0, 0.0, 1.923], [-7.693, 0.0, 1.923], [-3.846, 4.08, 3.846], [0.0, 4.08, 3.846], [-7.693, 4.08, 3.846], [-1.923, 2.72, 3.846], [-9.616, 2.72, 3.846], [-5.77, 2.72, 3.846], [-1.926, 1.35, 5.779], [-9.623, 1.361, 5.772], [-5.769, 1.361, 5.772], [0.0, -0.008, 5.774], [-7.696, 0.004, 5.78], [-3.853, -0.008, 5.774], [-3.84, 4.075, 7.704], [-0.016, 4.075, 7.704], [-7.698, 4.069, 7.7], [-9.611, 2.709, 7.707], [-5.785, 2.709, 7.707], [-1.928, 2.714, 7.705], [-3.825, 0.046, 9.597], [-0.036, 0.046, 9.598], [-5.801, 1.288, 9.595], [-9.599, 1.287, 9.596], [-7.7, 5.288, 9.713], [-1.93, 1.491, 9.72], [-5.676, 2.583, 11.538], [-9.728, 2.582, 11.54], [-11.444, 4.19, 11.544], [-3.958, 4.189, 11.542], [-7.702, 3.825, 11.668], [-1.931, 2.942, 11.69], [-10.608, 0.668, 13.248], [-4.804, 0.666, 13.244], [-7.712, 5.343, 13.557], [-1.933, 1.381, 13.558], [-1.935, 3.472, 15.699], [-7.715, 3.305, 15.754], [-0.472, 0.543, 15.839], [-3.402, 0.546, 15.826], [-9.167, 0.621, 15.865], [-6.254, 0.631, 15.85], [-10.593, 3.352, 15.911], [-4.827, 3.352, 15.881], [-3.344, 4.295, 18.24], [-9.127, 4.282, 18.272], [-0.524, 4.291, 18.277], [-6.312, 4.29, 18.229], [-4.815, 1.439, 18.288], [-10.611, 1.444, 18.318], [-1.939, 1.579, 18.192], [-7.718, 1.543, 18.291], [-3.386, 0.514, 20.71], [-9.164, 0.489, 20.747], [-0.498, 0.495, 20.744], [-6.27, 0.506, 20.716], [-4.825, 3.376, 20.658], [-10.6, 3.347, 20.765], [-1.948, 3.305, 20.756], [-7.704, 3.304, 20.768], [-3.385, 4.26, 23.154], [-9.158, 4.274, 23.222], [-0.506, 4.284, 23.218], [-6.269, 4.251, 23.162], [-4.834, 1.49, 23.226], [-10.599, 1.465, 23.254], [-1.94, 1.45, 23.163], [-7.723, 1.443, 23.164]]}}, {"contact_face": "(110)", "contact_strains_percent": [2.4, -0.5], "area_angstrom2": 41.8, "formula": "Ag21Sb8Si52", "electron_barrier_eV": 0.71, "hole_barrier_eV": 0.4, "interface_energy_J_per_m2": 0.78, "k_mesh": [6, 4, 1], "largest_force_eV_per_angstrom": 0.056, "relaxation_settled": true, "thickest_mixed_layer_angstrom": 0.0, "contact_atoms": 29, "contact_atoms_over_3.6_angstrom_from_the_semiconductors": 19, "structure_from_the_learned_potential": {"lattice_angstrom": [[0.0, 5.44, 0.0], [-7.693, 0.0, 0.0], [-0.629, 2.46, 39.19]], "species": ["Ag", "Ag", "Ag", "Ag", "Sb", "Sb", "Ag", "Si", "Si", "Si", "Si", "Si", "Si", "Si", "Si", "Si", "Si", "Si", "Si", "Si", "Si", "Si", "Si", "Si", "Si", "Si", "Si", "Si", "Si", "Si", "Si", "Si", "Si", "Si", "Si", "Si", "Si", "Si", "Si", "Si", "Si", "Si", "Si", "Si", "Si", "Si", "Si", "Si", "Si", "Si", "Si", "Si", "Si", "Si", "Si", "Si", "Si", "Si", "Si", "Ag", "Sb", "Ag", "Sb", "Ag", "Ag", "Ag", "Ag", "Ag", "Ag", "Sb", "Sb", "Ag", "Ag", "Ag", "Ag", "Ag", "Ag", "Sb", "Sb", "Ag", "Ag"], "cartesian_positions_angstrom": [[-6.364, 5.488, -15.846], [-2.8, 3.346, -15.606], [-5.59, 2.712, -14.57], [-0.509, 4.185, -14.155], [-4.058, 5.21, -13.851], [-1.646, 1.517, -13.771], [-6.652, 0.693, -13.003], [-5.82, 2.655, -11.609], [-7.615, 4.148, -11.546], [-1.867, 2.793, -11.513], [-3.884, 4.0, -11.53], [-3.85, 5.445, -9.652], [-1.91, 1.358, -9.633], [-5.76, 1.374, -9.624], [-7.675, 0.02, -9.601], [-1.924, 2.721, -7.701], [-3.836, 4.095, -7.705], [-5.756, 2.734, -7.697], [-7.689, 4.078, -7.692], [-5.765, 1.366, -5.775], [-1.919, 1.364, -5.772], [-3.842, 0.005, -5.771], [0.003, 0.002, -5.769], [-3.846, 4.08, -3.846], [0.0, 4.08, -3.846], [-1.923, 2.72, -3.846], [-5.77, 2.72, -3.846], [-1.923, 1.36, -1.923], [-5.77, 1.36, -1.923], [0.0, 0.0, -1.923], [-3.846, 0.0, -1.923], [0.0, 4.08, 0.0], [-3.846, 4.08, 0.0], [-5.77, 2.72, 0.0], [-1.923, 2.72, 0.0], [-5.77, 1.36, 1.923], [-1.923, 1.36, 1.923], [-3.846, 0.0, 1.923], [0.0, 0.0, 1.923], [-3.846, 4.08, 3.846], [0.0, 4.08, 3.846], [-1.923, 2.72, 3.846], [-5.77, 2.72, 3.846], [-1.922, 1.356, 5.772], [-5.778, 1.357, 5.768], [-0.007, -0.006, 5.78], [-3.848, -0.001, 5.765], [-3.84, 4.058, 7.67], [-5.786, 2.73, 7.682], [-0.018, 4.083, 7.722], [-1.921, 2.695, 7.713], [-5.774, 1.336, 9.574], [-3.867, -0.006, 9.569], [-7.696, 0.002, 9.67], [-1.944, 1.352, 9.671], [-3.947, 4.139, 11.51], [-5.719, 2.582, 11.543], [-7.62, 3.99, 11.546], [-1.978, 2.847, 11.516], [-4.702, 0.581, 13.049], [-2.296, 1.789, 13.872], [-6.956, 1.909, 14.014], [-7.264, 4.662, 14.106], [-4.614, 3.39, 14.162], [-2.301, 4.659, 15.083], [-5.036, 0.326, 15.97], [-1.044, 2.385, 16.277], [-7.689, 5.002, 17.116], [-3.826, 3.173, 16.986], [-2.706, 0.404, 17.815], [-6.419, 2.31, 17.805], [-5.328, 4.987, 18.857], [-1.528, 3.265, 18.97], [-0.304, 0.552, 19.83], [-4.163, 2.275, 19.766], [-2.968, 5.073, 20.674], [-6.844, 3.282, 20.586], [-5.706, 0.334, 21.746], [-1.777, 2.316, 21.766], [-0.744, 4.99, 22.657], [-4.4, 3.282, 22.422]]}, "structure_relaxed_in_r2scan": {"lattice_angstrom": [[0.0, 5.44, 0.0], [-7.693, 0.0, 0.0], [-0.598, 2.526, 39.184]], "species": ["Ag", "Ag", "Ag", "Ag", "Sb", "Sb", "Ag", "Si", "Si", "Si", "Si", "Si", "Si", "Si", "Si", "Si", "Si", "Si", "Si", "Si", "Si", "Si", "Si", "Si", "Si", "Si", "Si", "Si", "Si", "Si", "Si", "Si", "Si", "Si", "Si", "Si", "Si", "Si", "Si", "Si", "Si", "Si", "Si", "Si", "Si", "Si", "Si", "Si", "Si", "Si", "Si", "Si", "Si", "Si", "Si", "Si", "Si", "Si", "Si", "Ag", "Sb", "Ag", "Sb", "Ag", "Ag", "Ag", "Ag", "Ag", "Ag", "Sb", "Sb", "Ag", "Ag", "Ag", "Ag", "Ag", "Ag", "Sb", "Sb", "Ag", "Ag"], "cartesian_positions_angstrom": [[-6.33, 5.437, -15.817], [-2.794, 3.354, -15.641], [-5.598, 2.682, -14.571], [-0.53, 4.197, -14.16], [-4.012, 5.194, -13.873], [-1.653, 1.529, -13.765], [-6.639, 0.673, -13.004], [-5.829, 2.648, -11.623], [-7.611, 4.152, -11.551], [-1.869, 2.805, -11.506], [-3.892, 3.999, -11.521], [-3.856, 5.446, -9.65], [-1.918, 1.358, -9.631], [-5.762, 1.38, -9.627], [-7.679, 0.017, -9.605], [-1.925, 2.72, -7.703], [-3.839, 4.092, -7.709], [-5.76, 2.732, -7.701], [-7.694, 4.083, -7.694], [-5.766, 1.366, -5.776], [-1.922, 1.363, -5.773], [-3.843, 0.004, -5.775], [0.002, 0.002, -5.77], [-3.846, 4.08, -3.846], [0.0, 4.08, -3.846], [-1.923, 2.72, -3.846], [-5.77, 2.72, -3.846], [-1.923, 1.36, -1.923], [-5.77, 1.36, -1.923], [0.0, 0.0, -1.923], [-3.846, 0.0, -1.923], [0.0, 4.08, 0.0], [-3.846, 4.08, 0.0], [-5.77, 2.72, 0.0], [-1.923, 2.72, 0.0], [-5.77, 1.36, 1.923], [-1.923, 1.36, 1.923], [-3.846, 0.0, 1.923], [0.0, 0.0, 1.923], [-3.846, 4.08, 3.846], [0.0, 4.08, 3.846], [-1.923, 2.72, 3.846], [-5.77, 2.72, 3.846], [-1.922, 1.354, 5.774], [-5.78, 1.356, 5.766], [-0.008, -0.01, 5.785], [-3.847, -0.002, 5.76], [-3.837, 4.055, 7.66], [-5.788, 2.731, 7.676], [-0.023, 4.08, 7.73], [-1.921, 2.686, 7.72], [-5.77, 1.329, 9.552], [-3.875, -0.024, 9.555], [-7.693, -0.01, 9.685], [-1.95, 1.344, 9.681], [-3.963, 4.174, 11.522], [-5.681, 2.549, 11.533], [-7.601, 3.954, 11.556], [-1.993, 2.862, 11.516], [-4.688, 0.582, 13.095], [-2.274, 1.835, 13.894], [-6.98, 1.87, 14.045], [-7.233, 4.621, 14.124], [-4.632, 3.359, 14.217], [-2.341, 4.715, 15.07], [-5.062, 0.338, 15.967], [-1.059, 2.465, 16.298], [-7.71, 5.022, 17.116], [-3.824, 3.236, 16.997], [-2.71, 0.425, 17.861], [-6.395, 2.296, 17.813], [-5.345, 4.985, 18.859], [-1.5, 3.315, 18.966], [-0.3, 0.562, 19.831], [-4.14, 2.315, 19.776], [-2.964, 5.074, 20.69], [-6.83, 3.297, 20.613], [-5.727, 0.323, 21.769], [-1.757, 2.3, 21.714], [-0.755, 4.93, 22.703], [-4.35, 3.326, 22.438]]}}, {"contact_face": "(010)", "contact_strains_percent": [5.0, 2.4], "area_angstrom2": 83.7, "formula": "Ag47Sb19Si105", "electron_barrier_eV": 0.71, "hole_barrier_eV": 0.4, "interface_energy_J_per_m2": 0.76, "k_mesh": [6, 2, 1], "largest_force_eV_per_angstrom": 0.06, "relaxation_settled": true, "thickest_mixed_layer_angstrom": 0.0, "contact_atoms": 66, "contact_atoms_over_3.6_angstrom_from_the_semiconductors": 53, "structure_from_the_learned_potential": {"lattice_angstrom": [[0.0, 5.44, 0.0], [-15.386, 0.0, 0.0], [-3.395, 0.785, 42.144]], "species": ["Sb", "Ag", "Sb", "Ag", "Ag", "Sb", "Ag", "Ag", "Ag", "Ag", "Ag", "Ag", "Ag", "Ag", "Sb", "Sb", "Sb", "Sb", "Si", "Si", "Si", "Si", "Si", "Si", "Si", "Si", "Si", "Si", "Si", "Si", "Si", "Si", "Si", "Si", "Si", "Si", "Si", "Si", "Si", "Si", "Si", "Si", "Si", "Si", "Si", "Si", "Si", "Si", "Si", "Si", "Si", "Si", "Si", "Si", "Si", "Si", "Si", "Si", "Si", "Si", "Si", "Si", "Si", "Si", "Si", "Si", "Si", "Si", "Si", "Si", "Si", "Si", "Si", "Si", "Si", "Si", "Si", "Si", "Si", "Si", "Si", "Si", "Si", "Si", "Si", "Si", "Si", "Si", "Si", "Si", "Si", "Si", "Si", "Si", "Si", "Si", "Si", "Si", "Si", "Si", "Si", "Si", "Si", "Si", "Si", "Si", "Si", "Si", "Si", "Si", "Si", "Si", "Si", "Si", "Si", "Si", "Si", "Si", "Si", "Si", "Si", "Si", "Si", "Sb", "Sb", "Ag", "Sb", "Ag", "Ag", "Ag", "Ag", "Ag", "Ag", "Ag", "Ag", "Sb", "Ag", "Ag", "Ag", "Sb", "Sb", "Ag", "Ag", "Ag", "Ag", "Ag", "Ag", "Sb", "Sb", "Sb", "Ag", "Ag", "Ag", "Ag", "Ag", "Ag", "Ag", "Ag", "Ag", "Ag", "Ag", "Ag", "Sb", "Sb", "Sb", "Ag", "Ag", "Ag", "Ag", "Ag", "Ag"], "cartesian_positions_angstrom": [[-4.309, 4.91, -16.82], [-1.752, 1.352, -16.819], [-14.567, 4.915, -16.813], [-6.822, 1.199, -16.672], [-11.914, 0.955, -16.693], [-9.465, 4.619, -16.501], [-12.026, 3.561, -15.395], [-1.869, 4.061, -15.377], [-9.334, 1.974, -15.304], [-6.838, 3.863, -15.27], [-14.829, 2.526, -15.217], [-4.283, 2.47, -15.211], [-15.022, 5.268, -13.906], [-4.155, 5.271, -13.891], [-1.883, 1.544, -13.862], [-6.494, 1.422, -13.727], [-12.716, 1.397, -13.695], [-9.674, 0.361, -12.926], [-15.314, 4.132, -11.718], [-3.887, 4.121, -11.719], [-5.882, 2.848, -11.616], [-13.331, 2.842, -11.617], [-1.903, 2.823, -11.595], [-7.886, 4.126, -11.514], [-11.332, 4.114, -11.462], [-9.606, 2.531, -11.324], [-3.874, 5.454, -9.755], [-15.337, 0.02, -9.751], [-1.912, 1.358, -9.731], [-5.817, 1.387, -9.702], [-13.4, 1.4, -9.692], [-7.713, 5.414, -9.544], [-11.506, 5.43, -9.522], [-9.603, 1.323, -9.371], [-1.918, 2.728, -7.78], [-3.841, 4.11, -7.777], [0.006, 4.112, -7.775], [-5.742, 2.705, -7.728], [-13.479, 2.711, -7.72], [-7.655, 4.061, -7.636], [-11.564, 4.063, -7.627], [-9.609, 2.76, -7.565], [-13.486, 1.366, -5.779], [-9.611, 1.338, -5.72], [-5.739, 1.366, -5.781], [-1.92, 1.383, -5.811], [-11.56, 0.016, -5.742], [-7.665, 0.013, -5.747], [-3.829, -0.01, -5.8], [-0.012, -0.009, -5.8], [-11.539, 4.08, -3.846], [-7.693, 4.08, -3.846], [-3.846, 4.08, -3.846], [0.0, 4.08, -3.846], [-9.616, 2.72, -3.846], [-5.77, 2.72, -3.846], [-1.923, 2.72, -3.846], [-13.462, 2.72, -3.846], [-9.616, 1.36, -1.923], [-5.77, 1.36, -1.923], [-1.923, 1.36, -1.923], [-13.462, 1.36, -1.923], [-7.693, 0.0, -1.923], [-3.846, 0.0, -1.923], [0.0, 0.0, -1.923], [-11.539, 0.0, -1.923], [-7.693, 4.08, 0.0], [-3.846, 4.08, 0.0], [0.0, 4.08, 0.0], [-11.539, 4.08, 0.0], [-5.77, 2.72, 0.0], [-1.923, 2.72, 0.0], [-13.462, 2.72, 0.0], [-9.616, 2.72, 0.0], [-5.77, 1.36, 1.923], [-1.923, 1.36, 1.923], [-13.462, 1.36, 1.923], [-9.616, 1.36, 1.923], [-3.846, 0.0, 1.923], [0.0, 0.0, 1.923], [-11.539, 0.0, 1.923], [-7.693, 0.0, 1.923], [-3.846, 4.08, 3.846], [0.0, 4.08, 3.846], [-11.539, 4.08, 3.846], [-7.693, 4.08, 3.846], [-1.923, 2.72, 3.846], [-13.462, 2.72, 3.846], [-9.616, 2.72, 3.846], [-5.77, 2.72, 3.846], [-1.951, 1.361, 5.773], [-13.454, 1.338, 5.734], [-9.601, 1.362, 5.788], [-5.78, 1.375, 5.803], [-0.018, 0.017, 5.731], [-11.519, -0.003, 5.768], [-7.692, -0.018, 5.802], [-3.868, -0.003, 5.78], [-0.027, 4.045, 7.592], [-13.453, 2.737, 7.607], [-11.522, 4.066, 7.687], [-1.955, 2.722, 7.702], [-3.854, 4.116, 7.738], [-7.704, 4.075, 7.763], [-5.77, 2.722, 7.765], [-9.62, 2.677, 7.758], [-0.02, 0.009, 9.434], [-13.489, 1.316, 9.452], [-11.603, 5.358, 9.652], [-3.812, 0.054, 9.677], [-7.705, 0.01, 9.703], [-1.877, 1.431, 9.681], [-9.672, 1.313, 9.722], [-5.768, 1.387, 9.734], [-15.262, 4.23, 11.399], [-13.658, 2.512, 11.437], [-11.674, 3.841, 11.522], [-3.774, 4.052, 11.543], [-7.732, 4.0, 11.57], [-1.774, 2.822, 11.647], [-9.666, 2.644, 11.677], [-5.737, 2.734, 11.689], [-14.536, 0.635, 12.797], [-12.22, 5.243, 13.642], [-3.456, 0.03, 13.678], [-1.207, 1.636, 13.796], [-7.881, 5.304, 13.838], [-10.13, 1.644, 13.901], [-5.674, 1.631, 13.9], [0.136, 4.974, 15.198], [-5.525, 4.345, 15.21], [-7.863, 2.749, 15.378], [-12.699, 3.127, 15.434], [-10.117, 4.489, 15.45], [-2.762, 3.394, 15.43], [0.048, 2.358, 16.447], [-2.34, 0.581, 16.57], [-12.849, 0.357, 16.804], [-7.661, 0.092, 16.844], [-5.118, 1.947, 16.784], [-10.291, 1.938, 16.87], [-12.831, 3.063, 18.294], [-2.496, 3.037, 18.243], [-7.68, 2.922, 18.257], [-10.325, 4.677, 18.298], [0.008, 4.778, 18.135], [-4.994, 4.667, 18.084], [-12.89, 0.184, 19.75], [-2.538, 0.185, 19.557], [-7.732, 0.072, 19.692], [-10.281, 2.092, 19.718], [0.01, 2.069, 19.47], [-5.124, 2.12, 19.604], [-10.293, 4.731, 21.138], [-0.03, 4.66, 21.002], [-5.127, 4.778, 20.974], [-12.869, 2.976, 21.156], [-2.555, 2.948, 21.112], [-7.716, 2.884, 21.136], [-12.849, 0.108, 22.739], [-2.549, 0.143, 22.45], [-7.683, 0.115, 22.515], [-10.321, 2.073, 22.577], [-0.015, 2.043, 22.478], [-5.131, 2.149, 22.448], [-12.88, 2.872, 23.988], [-2.527, 2.994, 23.99], [-7.721, 3.0, 23.993], [-10.293, 4.655, 23.998], [-0.034, 4.593, 23.895], [-5.078, 4.747, 23.872]]}, "structure_relaxed_in_r2scan": {"lattice_angstrom": [[0.0, 5.44, 0.0], [-15.386, 0.0, 0.0], [-3.395, 0.856, 42.176]], "species": ["Sb", "Ag", "Sb", "Ag", "Ag", "Sb", "Ag", "Ag", "Ag", "Ag", "Ag", "Ag", "Ag", "Ag", "Sb", "Sb", "Sb", "Sb", "Si", "Si", "Si", "Si", "Si", "Si", "Si", "Si", "Si", "Si", "Si", "Si", "Si", "Si", "Si", "Si", "Si", "Si", "Si", "Si", "Si", "Si", "Si", "Si", "Si", "Si", "Si", "Si", "Si", "Si", "Si", "Si", "Si", "Si", "Si", "Si", "Si", "Si", "Si", "Si", "Si", "Si", "Si", "Si", "Si", "Si", "Si", "Si", "Si", "Si", "Si", "Si", "Si", "Si", "Si", "Si", "Si", "Si", "Si", "Si", "Si", "Si", "Si", "Si", "Si", "Si", "Si", "Si", "Si", "Si", "Si", "Si", "Si", "Si", "Si", "Si", "Si", "Si", "Si", "Si", "Si", "Si", "Si", "Si", "Si", "Si", "Si", "Si", "Si", "Si", "Si", "Si", "Si", "Si", "Si", "Si", "Si", "Si", "Si", "Si", "Si", "Si", "Si", "Si", "Si", "Sb", "Sb", "Ag", "Sb", "Ag", "Ag", "Ag", "Ag", "Ag", "Ag", "Ag", "Ag", "Sb", "Ag", "Ag", "Ag", "Sb", "Sb", "Ag", "Ag", "Ag", "Ag", "Ag", "Ag", "Sb", "Sb", "Sb", "Ag", "Ag", "Ag", "Ag", "Ag", "Ag", "Ag", "Ag", "Ag", "Ag", "Ag", "Ag", "Sb", "Sb", "Sb", "Ag", "Ag", "Ag", "Ag", "Ag", "Ag"], "cartesian_positions_angstrom": [[-4.32, 4.89, -16.809], [-1.724, 1.316, -16.821], [-14.591, 4.893, -16.804], [-6.843, 1.185, -16.659], [-11.898, 0.956, -16.729], [-9.495, 4.6, -16.491], [-12.07, 3.544, -15.402], [-1.867, 4.045, -15.45], [-9.36, 1.986, -15.281], [-6.86, 3.809, -15.285], [-14.843, 2.546, -15.175], [-4.274, 2.486, -15.185], [-15.07, 5.253, -13.888], [-4.111, 5.244, -13.874], [-1.887, 1.521, -13.842], [-6.434, 1.362, -13.719], [-12.762, 1.356, -13.7], [-9.683, 0.359, -12.93], [-15.32, 4.121, -11.701], [-3.884, 4.111, -11.699], [-5.883, 2.839, -11.613], [-13.334, 2.833, -11.618], [-1.906, 2.818, -11.574], [-7.883, 4.12, -11.519], [-11.342, 4.105, -11.462], [-9.609, 2.521, -11.343], [-3.876, 5.458, -9.747], [-15.338, 0.022, -9.745], [-1.914, 1.358, -9.711], [-5.821, 1.386, -9.698], [-13.398, 1.396, -9.69], [-7.714, 5.412, -9.551], [-11.506, 5.427, -9.526], [-9.604, 1.324, -9.38], [-1.918, 2.735, -7.774], [-3.847, 4.108, -7.774], [0.01, 4.109, -7.772], [-5.748, 2.706, -7.728], [-13.475, 2.71, -7.72], [-7.657, 4.066, -7.64], [-11.563, 4.065, -7.63], [-9.608, 2.76, -7.571], [-13.486, 1.364, -5.778], [-9.611, 1.34, -5.723], [-5.74, 1.364, -5.781], [-1.921, 1.383, -5.809], [-11.558, 0.015, -5.746], [-7.666, 0.013, -5.75], [-3.83, -0.01, -5.801], [-0.011, -0.009, -5.801], [-11.539, 4.08, -3.846], [-7.693, 4.08, -3.846], [-3.846, 4.08, -3.846], [0.0, 4.08, -3.846], [-9.616, 2.72, -3.846], [-5.77, 2.72, -3.846], [-1.923, 2.72, -3.846], [-13.462, 2.72, -3.846], [-9.616, 1.36, -1.923], [-5.77, 1.36, -1.923], [-1.923, 1.36, -1.923], [-13.462, 1.36, -1.923], [-7.693, 0.0, -1.923], [-3.846, 0.0, -1.923], [0.0, 0.0, -1.923], [-11.539, 0.0, -1.923], [-7.693, 4.08, 0.0], [-3.846, 4.08, 0.0], [0.0, 4.08, 0.0], [-11.539, 4.08, 0.0], [-5.77, 2.72, 0.0], [-1.923, 2.72, 0.0], [-13.462, 2.72, 0.0], [-9.616, 2.72, 0.0], [-5.77, 1.36, 1.923], [-1.923, 1.36, 1.923], [-13.462, 1.36, 1.923], [-9.616, 1.36, 1.923], [-3.846, 0.0, 1.923], [0.0, 0.0, 1.923], [-11.539, 0.0, 1.923], [-7.693, 0.0, 1.923], [-3.846, 4.08, 3.846], [0.0, 4.08, 3.846], [-11.539, 4.08, 3.846], [-7.693, 4.08, 3.846], [-1.923, 2.72, 3.846], [-13.462, 2.72, 3.846], [-9.616, 2.72, 3.846], [-5.77, 2.72, 3.846], [-1.952, 1.358, 5.775], [-13.456, 1.34, 5.738], [-9.605, 1.363, 5.789], [-5.78, 1.373, 5.804], [-0.016, 0.015, 5.733], [-11.521, -0.003, 5.773], [-7.694, -0.018, 5.801], [-3.868, -0.004, 5.778], [-0.028, 4.045, 7.595], [-13.457, 2.73, 7.614], [-11.527, 4.06, 7.692], [-1.953, 2.719, 7.704], [-3.853, 4.112, 7.733], [-7.705, 4.068, 7.758], [-5.769, 2.72, 7.764], [-9.624, 2.675, 7.757], [-0.019, -0.002, 9.444], [-13.488, 1.315, 9.463], [-11.606, 5.353, 9.658], [-3.808, 0.054, 9.665], [-7.703, 0.004, 9.69], [-1.874, 1.426, 9.683], [-9.675, 1.303, 9.715], [-5.768, 1.383, 9.733], [-15.254, 4.225, 11.418], [-13.654, 2.502, 11.45], [-11.684, 3.84, 11.535], [-3.773, 4.055, 11.532], [-7.735, 4.006, 11.566], [-1.778, 2.823, 11.643], [-9.665, 2.649, 11.653], [-5.737, 2.744, 11.683], [-14.548, 0.639, 12.798], [-12.205, 5.3, 13.643], [-3.503, 0.059, 13.669], [-1.227, 1.596, 13.793], [-7.903, 5.34, 13.82], [-10.117, 1.699, 13.892], [-5.725, 1.624, 13.874], [0.147, 4.903, 15.151], [-5.534, 4.326, 15.188], [-7.855, 2.742, 15.444], [-12.678, 3.136, 15.42], [-10.112, 4.457, 15.401], [-2.74, 3.394, 15.406], [0.086, 2.349, 16.444], [-2.282, 0.566, 16.542], [-12.874, 0.364, 16.799], [-7.649, 0.072, 16.842], [-5.094, 1.966, 16.746], [-10.298, 1.923, 16.851], [-12.793, 3.105, 18.281], [-2.464, 3.056, 18.213], [-7.646, 2.971, 18.284], [-10.291, 4.655, 18.292], [0.015, 4.746, 18.142], [-4.998, 4.666, 18.085], [-12.896, 0.22, 19.746], [-2.552, 0.212, 19.543], [-7.773, 0.174, 19.706], [-10.257, 2.063, 19.722], [0.038, 2.054, 19.466], [-5.094, 2.111, 19.585], [-10.269, 4.665, 21.143], [-0.032, 4.616, 21.009], [-5.141, 4.711, 20.967], [-12.85, 3.035, 21.16], [-2.577, 3.02, 21.108], [-7.701, 2.958, 21.157], [-12.846, 0.172, 22.731], [-2.551, 0.19, 22.467], [-7.66, 0.132, 22.545], [-10.354, 2.035, 22.613], [-0.042, 2.023, 22.482], [-5.133, 2.054, 22.436], [-12.876, 2.956, 24.007], [-2.524, 3.046, 24.005], [-7.698, 3.033, 24.019], [-10.296, 4.653, 24.024], [-0.015, 4.593, 23.923], [-5.063, 4.69, 23.861]]}}], "run_times": ["structure search with the learned potential PET-MAD, 3 runs (81 to 171 atoms): 453 to 959 s each on 16 vCPUs (AMD EPYC, Intel Xeon).", "r²SCAN relaxation in our DFT code, 3 runs (81 to 171 atoms): 110 to 312 s each on 16 vCPUs (AMD EPYC, Intel Xeon).", "r²SCAN single point in our DFT code (130 atoms): 347 s on 16 vCPUs (AMD EPYC).", "r²SCAN single point in our DFT code, 2 runs (81 to 171 atoms): 91 to 204 s each on 16 vCPUs (AMD EPYC)."]}